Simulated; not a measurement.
{"property": "binding energies and charge levels of a defect pair", "host": "zinc-blende GaAs", "formula": "GaAs", "space_group": "F-43m", "defect": "S on a site of As next to Se on a site of As", "symbol": "S_As–Se_As", "method": "The defects' values and the gaps are calculated by DFT, and not measured. The main ones are the hybrid HSE06's, with r²SCAN's beside them where those were obtained. The program is the DFT code, a plane-wave PAW code, at 420 eV, with one mean-value k-point in each supercell. In every functional the cell is held at r²SCAN's lattice, and the host's sites and the distances between them are r²SCAN's. At each charge r²SCAN relaxed many starts in the small cell (sites, bonds made or broken, spins and random moves), and the best of those in the main cell. HSE06 then relaxed the best few at the charges that might be stable, with further starts where a carrier might settle on one atom. In the main cell the lowest states' energies add r²SCAN's change from that k-point to a 2×2×2 mesh. Charged cells have Kumagai and Oba's correction (Phys. Rev. B 89, 195205), by our own code, with the static permittivity. Band edges are the perfect crystal's in the same functional, a hybrid's from a coarse mesh plus r²SCAN's change to a fine one, and they aren't shifted to the measured gap. As a check of the size, r²SCAN's lowest structures were relaxed again in the large cell. There is no spin–orbit coupling, dispersion term or vibrational energy. Each run's spin is collinear and fixed. Open shells with no net spin were tried only on dangling bonds in a covalent crystal, or where some moments had turned over by themselves. Holes on separate anions were mostly tried only with parallel spins, so their net spin is undecided.", "known_error": "Against 60 measured levels of pairs, most of them in Si and none a deep one in an oxide, this method's HSE06 missed by 0.09 eV on average and by at most 0.42, so close levels or spins may be in the wrong order, and 14 of the 60 came out metastable or at or beyond a band's edge. Against 18 measured binding energies HSE06 missed by 0.21 eV on average and by at most 0.74, nearly always binding too strongly. Other functionals' values weren't checked against measurements. Levels in wide-gap oxides and nitrides are probably less sure, since they move with the share of exact exchange. The large cell moved about 95% of r²SCAN's levels and bindings by 0.09 eV or less, though it tends to move a layered host's further. Searching 61 defects again, with three times the random moves, found a lower state in HSE06 for 5 of them, by 0.2 to 0.5 eV, and at 7 of 183 stable charges.", "definitions": "The two parts are nearest neighbours of their kinds of site, and an interstitial lies beside its partner or on an atom beside it. A binding energy is the separate parts' energy less the pair's, so it's positive where they attract. At a fixed charge the parts share it in the cheapest way that their counted states allow, which may leave a hole (h⁺) or an electron (e⁻) to the crystal. At a given Fermi level each has its own stable charge, and electrons come and go at that level. A neutral defect is the lowest of its neutral state and its charged ones with their carriers given to the crystal, at the band's edge or self-trapped. Each charge has the lowest sites, shape and spin that were found for it, so a level may join states on unlike sites. Levels are thermodynamic. Stable charges, structures and unlabelled values are HSE06's. A level at or just beyond an edge is of a localised state, and may lie inside the real gap, above all where HSE06's is too narrow. Another functional's values are for the same charges, from its own valence band, and may lie outside its own gap. They're left out where no such state was obtained in it, or its lowest isn't counted. A state isn't counted if a carrier has over 30% of its weight spread on the far half of the atoms, so shallow, hydrogen-like levels are missing, and such a donor or acceptor shows as charged across the gap. Nor is one in which the host breaks down at an extreme charge, by joining its anions with more holes than the parts bring or by further atoms leaving their sites, though most that have a milder charge's shape do count, as do most pairs with v_O at +2. Such states weren't searched in full. A state's energy is its cell's less the perfect cell's, with its electrons exchanged at the valence band's top and no reservoir for its atoms. Its nearest atoms are in Å from its middle. An atom's moment is the spin in its share of the cell, which can be a neighbour's dangling bond's. A small v is a vacancy.", "notes_with_values_in_HSE06_unless_they_name_another_method": ["Some of these results are doubtful; see the notes after them."], "band_gap_eV": {"HSE06": 1.35, "r2SCAN": 0.96}, "binding_energies": {"at_fixed_charge": [{"reaction": "S_As(+1) + Se_As(+1) → S_As–Se_As(+2)", "binding_eV": {"HSE06": -0.28, "r2SCAN": -0.27, "r2SCAN_in_the_large_cell": -0.27}}, {"reaction": "S_As(+1) + Se_As(+1) + 2 e⁻ → S_As–Se_As(0)", "binding_eV": {"HSE06": 0.06}}], "by_fermi_level_in_HSE06": [{"fermi_level": "the valence band's top", "reaction": "S_As(+1) + Se_As(+1) → S_As–Se_As(+2)", "binding_eV": {"HSE06": -0.28}}, {"fermi_level": "mid-gap", "reaction": "S_As(+1) + Se_As(+1) → S_As–Se_As(+2)", "binding_eV": {"HSE06": -0.28}}, {"fermi_level": "the conduction band's bottom", "reaction": "S_As(+1) + Se_As(+1) + 2 e⁻ → S_As–Se_As(0)", "binding_eV": {"HSE06": 0.06}}], "between_neutral_defects_in_HSE06": {"binding_eV": {"HSE06": 0.06}, "with_their_carriers_in_the_crystal": ["S_As(+1)", "Se_As(+1)"]}, "further_apart_in_r2SCAN": {"charge": 2, "about": "Some pairings beyond nearest neighbours, on the nearest pair's kinds of site, each relaxed once at its spin, with no search. A negative energy means that it's bound more strongly.", "pairings": [{"sites_apart_Å": 5.67, "energy_above_the_nearest_pair_eV": {"r2SCAN": -0.09}}]}}, "stable_charges_in_HSE06": [2, 0], "charge_transition_levels": [{"transition": "(+2/0)", "above_valence_band_eV": {"HSE06": 1.18, "r2SCAN": 0.95, "r2SCAN_in_the_large_cell": 0.95}, "below_conduction_band_in_HSE06_eV": 0.17}], "levels_of_metastable_charges_between": [{"transition": "(+1/0)", "above_valence_band_eV": {"HSE06": 0.73, "r2SCAN": 0.52}, "below_conduction_band_in_HSE06_eV": 0.62}], "parts_alone": {"S_As": {"stable_charges_in_HSE06": [1], "charge_transition_levels": []}, "Se_As": {"stable_charges_in_HSE06": [1], "charge_transition_levels": []}}, "states": [{"method": "HSE06, with r²SCAN's change to the finer mesh in its energy", "charge": 2, "stable_for_fermi_levels_eV": [0.0, 1.18], "net_spin_μB": 0, "structure": "One S lies on a 4-fold site of As, with 4 Ga at 2.43 to 2.52 Å. One Se lies on a 4-fold site of As, with 4 Ga at 2.53 to 2.59 Å. Those two atoms are 3.97 Å apart.", "energy_eV": {"HSE06": 3340.05}, "of_which_Kumagai_Oba_correction_eV": 0.311, "nearest_atoms": ["S -1.41 1.41 0.00", "Se 1.41 -1.41 0.00", "Ga -0.04 0.04 1.49", "Ga 0.02 2.86 -1.43", "Ga -2.86 -0.02 -1.43", "Ga -2.86 2.86 1.45", "Ga -0.06 -2.91 -1.47", "Ga 2.91 0.06 -1.47", "Ga 2.90 -2.90 1.49"]}, {"method": "HSE06, with r²SCAN's change to the finer mesh in its energy", "charge": 1, "stable_for_fermi_levels_eV": null, "net_spin_μB": 1, "structure": "One S lies on a 4-fold site of As, with 4 Ga at 2.43 to 2.48 Å. One Se lies on a 4-fold site of As, with 3 Ga at 2.49 to 2.51 Å. Those two atoms are 4.05 Å apart. Its largest moments, in μB, are 0.33 on Ga.", "energy_eV": {"HSE06": 3341.681}, "of_which_Kumagai_Oba_correction_eV": 0.068}, {"method": "HSE06, with r²SCAN's change to the finer mesh in its energy", "charge": 0, "stable_for_fermi_levels_eV": [1.18, 1.35], "net_spin_μB": 0, "structure": "One Ga lies between the sites, with 1 S at 2.33 Å, 1 Ga at 2.50 Å and 2 As at 2.52 Å. One S lies between the sites, with 3 Ga at 2.33 Å. One Se lies on a 4-fold site of As, with 3 Ga at 2.46 to 2.48 Å. A 4-fold site of As is empty, 1.82 Å from the Ga, 1.01 Å from the S and 4.03 Å from the Se. A 4-fold site of Ga is empty, 1.31 Å from the Ga, 2.41 Å from the S and 2.46 Å from the Se. The two empty sites are 2.45 Å apart.", "energy_eV": {"HSE06": 3342.414}, "of_which_Kumagai_Oba_correction_eV": 0, "nearest_atoms": ["Ga 1.18 0.56 -0.56", "S -1.14 0.52 -0.52", "Se -0.48 -1.78 1.78", "Ga -2.03 -0.42 -2.46", "Ga -2.04 2.46 0.42", "As 2.29 -1.64 -1.11", "As 2.29 1.11 1.64", "Ga 0.88 -3.23 3.23", "Ga -1.94 -0.38 3.22", "Ga -1.94 -3.22 0.38", "Ga 1.27 2.32 -2.32", "As -3.41 1.04 1.85", "As -3.41 -1.85 -1.04"], "next_state_found": {"method": "HSE06, with r²SCAN's change to the finer mesh in its energy", "higher_by_eV": {"HSE06": 0.26}, "net_spin_μB": 0, "structure": "One Ga lies between the sites, with 1 Se at 2.42 Å, 1 Ga at 2.50 Å and 2 As at 2.50 Å. One S lies on a 4-fold site of As, with 3 Ga at 2.35 to 2.38 Å. One Se lies between the sites, with 3 Ga at 2.42 to 2.44 Å. A 4-fold site of As is empty, 1.90 Å from the Ga, 4.16 Å from the S and 1.13 Å from the Se. A 4-fold site of Ga is empty, 1.31 Å from the Ga, 2.63 Å from the S and 2.34 Å from the Se. The two empty sites are 2.45 Å apart."}}], "search": {"charges_tried": [-2, -1, 0, 1, 2, 3, 4], "r2SCAN_relaxations_in_the_small_cell": 410, "r2SCAN_relaxations_in_the_main_cell": 29, "HSE06_relaxations": 7}, "host_crystal": {"lattice": "relaxed in r²SCAN", "primitive_cell_Å": ["2.8335 -2.8335 0.0000", "-2.8335 0.0000 -2.8333", "2.8335 2.8335 0.0000"], "atoms_Å": ["Ga 0.0000 0.0000 0.0000", "As 1.4167 -1.4167 -1.4167"], "static_permittivity_in_r2SCAN_xx_yy_zz": [13.6, 13.6, 13.6], "supercells": {"small": {"atoms": 64, "nearest_image_Å": 11.3}, "main": {"atoms": 216, "nearest_image_Å": 17.0, "matrix": [[3, 6, 3], [3, 0, 3], [3, 0, -3]], "k_point": [0.23, -0.23, -0.25]}, "large": {"atoms": 440, "nearest_image_Å": 23.7}}}, "notes_on_the_results": {"notes_with_values_in_HSE06_unless_they_name_another_method": ["S_As–Se_As(0) has more of the host's atoms off their sites than at +2, so its further carriers may be held by the rearranged host as much as by the defect."]}, "run_times": ["search of many r²SCAN relaxations, four at a time, in the small cell, 11 runs (64 atoms): 1,269 to 3,443 s each on 16 vCPUs (AMD EPYC).", "r²SCAN relaxation, in the main cell: 72 s on 32 vCPUs (AMD EPYC).", "r²SCAN relaxation, in the main cell, 29 runs: 7 to 21 s each on one H100.", "r²SCAN relaxation, in the main cell: 536 s on 16 vCPUs (AMD EPYC).", "HSE06 band edges, in the primitive cell (2 atoms): 15 s on 32 vCPUs (AMD EPYC).", "r²SCAN band edges, in the primitive cell, 2 runs (2 atoms): 6 to 25 s each on 32 vCPUs (AMD EPYC).", "HSE06 relaxation, in the main cell, 8 runs: 16 to 46 s each on one H100.", "r²SCAN single point, in the main cell on 2×2×2 k-points: 273 s on 32 vCPUs (AMD EPYC).", "r²SCAN single point, in the main cell on 2×2×2 k-points, 15 runs: 11 to 22 s each on one H100.", "r²SCAN single point, in the main cell, 5 runs: 5 to 8 s each on one H100.", "r²SCAN relaxation, in the large cell, 3 runs: 14 to 20 s each on one H100."]}